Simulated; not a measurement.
{"formula": "BaZrWN4", "space_group": "P2_1/m", "property": "relaxed structure and formation energy", "method": {"name": "r²SCAN", "program": "dft", "known_error": "On compounds other than oxides and halides in our tests, it missed measured formation enthalpies by 0.06 eV per atom and volumes by 1.6% on average. Its competing phases and elements may have used any of our builds. Put on one zero, their energies agreed within 0.13 meV per atom in nine of ten, but about one magnetic run in fifty ended in another state."}, "notes": ["A learned potential took the relaxation's first steps, and DFT finished it. No distortion of lower symmetry was looked for, except any that an order of spins or orbitals brings, so the crystal may be unstable against one.", "The values with spin–orbit coupling rest on a further run, with no atom moved. All the others leave it out.", "The hull is built from a list of measured and predicted phases of these elements, in the same method. Most of those were relaxed by a learned potential and then loosely by DFT, which in a few left the potential's cell as it was.", "In our tests the cohesive energies of 22 transition metals missed by 0.4 eV per atom on average, and a compound carries its elements' errors in proportion.", "A label such as N1 counts that element's sites, in the structure's order.", "The formation energy is relative to bcc Ba, ω-Zr (lower in r²SCAN than its usual form), bcc W and N₂ molecules.", "Our list of phases has no other structure of this formula, so none was compared.", "The gap in r²SCAN is typically 20 to 30% too narrow, by our tests."], "structure": {"cell": {"a": 5.772, "b": 5.906, "c": 7.399, "beta": 108.72}, "sites": [["Ba", "2e", 0.2191, 0.25, 0.4386], ["Zr", "2e", 0.3191, 0.25, 0.9673], ["W", "2e", 0.7728, 0.25, 0.8462], ["N", "2e", 0.001, 0.25, 0.077], ["N", "2e", 0.9729, 0.25, 0.6933], ["N", "4f", 0.4559, 0.5122, 0.177]], "relaxed_in": "r²SCAN", "before_relaxation": {"source": "a calculated one from the Alexandria database", "space_group": "P2_1/m", "cell": {"a": 5.829, "b": 5.967, "c": 7.441, "beta": 108.09}, "sites": [["Ba", "2e", 0.2243, 0.25, 0.4383], ["Zr", "2e", 0.3198, 0.25, 0.9661], ["W", "2e", 0.7763, 0.25, 0.8472], ["N", "2e", 0.002, 0.25, 0.078], ["N", "2e", 0.9773, 0.25, 0.6931], ["N", "4f", 0.4525, 0.5121, 0.1763]]}}, "values": {"formation_energy_eV_per_atom": -1.143, "energy_above_hull_meV_per_atom": 52, "cohesive_energy_eV_per_atom": 6.12, "band_gap_eV": 2.2, "gap_is_direct": false, "least_direct_gap_eV": 2.22, "density_g_per_cm3": 6.51, "volume_Å3_per_atom": 17.06, "magnetic_order": "none", "formation_energy_with_spin_orbit_eV_per_atom": -1.136, "band_gap_with_spin_orbit_eV": 2.2, "least_direct_gap_with_spin_orbit_eV": 2.22, "dimensions_of_bonding": 3, "is_polar": false, "nearest_neighbours_Å": {"W–N": 1.79, "Zr–N": 2.15, "Ba–N": 2.57}, "neighbours": {"Ba": "8 N (2 at 2.57 to 2.70 and 6 at 3.12 to 3.19 Å, the nearest two 122° apart)", "Zr": "6 N at 2.15 to 2.39 Å, 4 W (1 at 2.99, 1 at 3.03 and 2 at 3.37 Å) and 2 Zr at 3.56 Å [distorted ZrN₆ trigonal prism]", "W": "4 N (1 at 1.79, 1 at 1.86 and 2 at 1.90 Å) and 4 Zr (1 at 2.99, 1 at 3.03 and 2 at 3.37 Å) [WN₄ tetrahedron, angles 96 to 120°]", "N1": "1 W at 1.79 Å, 1 Zr at 2.23 Å (W–N–Zr 95°) and 1 Ba at 2.57 Å", "N2": "1 W at 1.86 Å, 1 Zr at 2.35 Å (W–N–Zr 90°) and 3 Ba (1 at 2.70 and 2 at 3.19 Å)", "N3": "1 W at 1.90 Å, 2 Zr at 2.15 and 2.39 Å and 2 Ba at 3.12 and 3.19 Å"}, "shortest_distances_of_other_pairs_Å": {"Ba–W": 3.62, "Ba–Zr": 3.71}, "lowest_mixture_of_other_formulas": [{"formula": "Ba2W2N5", "space_group": "C2/m", "share_of_atoms": 0.643, "formation_energy_eV_per_atom": -0.921, "structure_is_from": "Alexandria"}, {"formula": "Zr3N4", "space_group": "Pnma", "share_of_atoms": 0.333, "formation_energy_eV_per_atom": -1.806, "structure_is_from": "the Materials Project"}, {"formula": "N2", "space_group": "Pa-3", "share_of_atoms": 0.024, "formation_energy_eV_per_atom": -0.016, "structure_is_from": "the Materials Project"}], "energy_above_that_mixture_meV_per_atom": 52}, "notes_on_the_results": {"notes": ["Through its 8 N, Ba shares faces with 2 Zr, edges with 4 Ba and 3 W, and corners with 2 Ba, 6 Zr and 2 W. Through its 6 N, Zr shares faces with 2 Ba, edges with 2 Zr and 2 W, and corners with 6 Ba and 2 W. Through its 4 N, W shares edges with 3 Ba and 2 Zr, and corners with 2 Ba and 2 Zr.", "No moments survive from a start with parallel spins.", "The band gap is indirect, from the zone-boundary point k = (0.5, 0, 0) to a point near k = (0.31, 0, 0.02). At their nearest, the two edges' k-points lie 0.22 Å⁻¹ apart. The least direct gap lies at a point near k = (0.36, 0, 0). Here k is in the reciprocal axes of the conventional cell."]}, "run_times": {"relaxation_and_ground_state": ["The learned potential PET-MAD, first guess at the structure, which DFT may not use (14 atoms): 19 s on 4 vCPUs (AMD EPYC).", "r²SCAN single point, 3 runs (14 atoms): from 9 s (24 k-points) to 19 s (160 k-points) on 4 vCPUs (AMD EPYC), summing to 45 s.", "r²SCAN relaxation (14 atoms, 40 k-points, 6 steps): 11 s on 16 vCPUs (AMD EPYC).", "r²SCAN single point with band energies (14 atoms, 40 k-points, bands at 114 k-points): 8 s on 16 vCPUs (AMD EPYC).", "r²SCAN single point with band energies, 2 runs (14 atoms, 40 k-points): 12 s (bands at 30 k-points) and 17 s (bands at 43 k-points) on 4 vCPUs (AMD EPYC).", "r²SCAN+SOC single point with band energies (14 atoms, 24 k-points, bands at 12 k-points): 10 s on 16 vCPUs (AMD EPYC).", "Together these used 14 vCPU-minutes."]}}